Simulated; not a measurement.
{"formula": "MgGa2SiAs4", "space_group": "I-42m", "property": "point defect", "of": {"defect": "Ga on Mg's site"}, "method": {"name": "r²SCAN supercell at one k-point, searched from several starting structures in PBEsol, corrected for its size, and set against HSE06's band edges", "program": "VASP 6.6.1, with our DFT code for the band edges and the permittivity, and pydefect 0.10.1 for the correction", "known_error": "This sort of defect wasn't checked systematically, but donors' levels deeper than 0.1 eV were 0.4 eV from measured ones on average, and anion vacancies' 0.6 eV; formation energies were 0.5 eV off for Schottky and Frenkel pairs, nearly all in halides, and a like calculation of neutral oxygen vacancies was 0.8 eV off."}, "notes": ["Charges from +1 to −1 were calculated, in a supercell of 48 atoms whose images lie 10.7 Å apart. There, at one mean-value k-point, away from Γ, VASP relaxed eleven defect structures with PBEsol, and then, with r²SCAN, the best at each charge that the defect held. A relaxation stops, often at its first step in the second functional, once it is predicted to gain under 4 meV more in the first or 8 meV in the second, and that gain is counted. One that runs out of steps may have up to 50 meV left. The size correction (after Kumagai and Oba) uses a static permittivity of 12.5.", "Only the nearest neighbours are listed, so longer bonds may be left out.", "The remaining notes are on the crystal's structure and ground state.", "The gap in r²SCAN is typically 20 to 30% too narrow, by our tests."], "caution": "Some of these results are doubtful; see the notes after them.", "values": {"host_band_gap_eV": 1.55, "stable_charges": [1, 0], "transition_levels": [{"charges": "+1/0", "above_valence_band_eV": 1.54, "below_conduction_band_eV": 0.01, "kind": "shallow donor"}], "formation_energy_with_fermi_level_at_valence_band_top_eV": {"+1": -0.66, "0": 0.88}, "formation_energy_with_fermi_level_in_mid_gap_eV": 0.11, "growth_for_these_energies": {"favours_the_defect": "most", "chemical_potentials_from_elements_at_0_K_eV": {"Ga": -0.66, "Mg": -1.19}, "in_equilibrium_with": ["the phases into which the crystal would decompose, in its place", "solid GaAs from the Materials Project", "solid MgSiAs₂ from the Materials Project", "solid SiAs (structure by analogy)"]}, "opposite_growth": {"chemical_potentials_from_elements_at_0_K_eV": {"Ga": -0.85, "Mg": -1.28}, "in_equilibrium_with": ["the phases into which the crystal would decompose, in its place", "solid GaAs from the Materials Project", "solid Mg₃As₂ from the Materials Project", "solid MgAs₄ from the Materials Project"], "adds_to_formation_energy_eV": 0.09}}, "structure": {"cell": {"a": 5.769, "c": 11.111}, "sites": [["Mg", "2a", 0, 0, 0], ["Ga", "4d", 0, 0.5, 0.25], ["Si", "2b", 0, 0, 0.5], ["As", "8i", 0.2341, 0.2341, 0.3751]], "relaxed_in": "r²SCAN", "starting_structure": "a calculated one from the Alexandria database"}, "ground_state": {"method": "r²SCAN", "program": "our DFT code", "energy_above_hull_meV_per_atom": 14, "magnetic_order": "none"}, "notes_on_the_results": {"notes": ["Aligned by the mean electrostatic potential, HSE06's valence-band top lies 0.19 eV below r²SCAN's, and its conduction-band bottom 0.19 eV above r²SCAN's, whose gap is 1.18 eV with the supercell's settings. Unless it is said below, a deep level stays put while those edges move, so its depth changes by that edge's shift.", "The level (+1/0) is shallow: no deeper state of its electron was found by a search that began in PBEsol, and a hydrogen-like model with a calculated band mass of 0.12 free-electron masses binds it by roughly 0.011 eV.", "At a charge of +1, it has 4 As at 2.49 Å, where Mg had 4 As at 2.58 Å.", "These energies put the crystal 14 meV per atom above its competing phases of other formulas, which is within the functional's error, so it is taken as level with them, which narrows the chemical potentials' range or fixes them.", "With the Fermi level at the valence-band top, the formation energy is 3.37 eV at a charge of −1. By these runs that charge is never stable, and in a larger cell the defect may not keep it.", "With the Fermi level less than 0.66 eV above the valence-band top its energy is below zero, so it would form until it had pushed the Fermi level back."]}, "run_times": {"this_property": ["Our DFT code, r²SCAN single point (8 atoms, 75 k-points): 7 s on 4 vCPUs (AMD EPYC).", "Our DFT code, HSE06 single point with band energies (8 atoms, 75 k-points, bands at 2 k-points): 46 s on 16 vCPUs (AMD EPYC).", "Our DFT code, r²SCAN single point with band energies (8 atoms, 5×5×5 k-mesh, bands at 4 k-points): 8 s on 4 vCPUs (AMD EPYC).", "Our DFT code, r²SCAN DFPT Γ-point phonons, permittivity and Born charges with their ground state (8 atoms, 147 k-points, 8×8×8 k-mesh for the density and further k-points of its own for the field's response): 46 s on 16 vCPUs (AMD EPYC).", "pydefect, finite-size charge corrections, 10 runs: 2 s each on 4 vCPUs (AMD EPYC), summing to 20 s.", "Its runs, timed or not, include those on the perfect crystal, and any on an element, but not those behind its hull of competing phases."]}}